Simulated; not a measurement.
{"formula": "Ag2Se", "space_group": "Pnma", "property": "spin–orbit splittings at the band edges", "method": {"name": "r²SCAN with spin–orbit coupling", "program": "dft", "known_error": "In our tests on 11 semiconductors with no atom heavier than tellurium, r²SCAN's split-off energies were typically 5% under the measured ones (in Carrier and Wei, arXiv:cond-mat/0403409), while its gaps are usually too narrow, and its spin splittings have had only one test against measurement (Sakano et al., arXiv:1205.3005)."}, "notes": ["The bands, and so the gap, were made self-consistent with spin–orbit coupling, with no atom moved.", "The crystal has an inversion, which with time reversal keeps every level twofold, so no band's spins are split.", "Coordinates of k are in the reciprocal axes of the conventional cell.", "The remaining notes are on the crystal's structure and ground state.", "r²SCAN puts Cu's and Ag's filled d levels too high, so such a compound's gap is typically 0.6 to 1.1 eV too narrow, and can close."], "structure": {"cell": {"a": 7.163, "b": 4.887, "c": 6.993}, "sites": [["Ag", "4c", 0.0763, 0.25, 0.2012], ["Ag", "4c", 0.3899, 0.25, 0.9292], ["Se", "4c", 0.2823, 0.25, 0.5307]], "relaxed_in": "r²SCAN", "starting_structure": "a calculated one from the Open Quantum Materials Database"}, "values": {"r²SCAN_gap_without_the_coupling_eV": 0.08, "r²SCAN_gap_with_the_coupling_eV": 0.08, "valence_top_at": "near k = (0, 0.1, 0.23)", "conduction_bottom_at": "near k = (0, 0.04, 0.1)", "valence_spin_splitting_meV": 0, "valence_spin_splitting_coefficient_α_eV_Å": 0, "conduction_spin_splitting_meV": 0, "conduction_spin_splitting_coefficient_α_eV_Å": 0}, "measured": ["Measured on Ag2Se (P212121): band gap 0.15 eV.", "Measured on Ag2Se (P212121): band gap 0.08 eV (293 K).", "Measured on Ag2Se (β): band gap 0.07 eV."], "ground_state": {"method": "r²SCAN", "program": "dft", "energy_above_hull_meV_per_atom": 9, "magnetic_order": "none"}, "notes_on_the_results": {"notes": ["Without the coupling, neither edge is a threefold level that lies clear of the other bands, so no split-off energy is given.", "The remaining notes are on the crystal's structure and ground state.", "The crystal lies 9 meV per atom above another structure of this formula, a measured one (COD 2230972) in space group P2_12_12_1."]}, "run_times": {"this_property": ["r²SCAN+SOC single point with band energies (12 atoms, 72 k-points, with a search for the band edges over many further k-points): 17 s on 16 vCPUs (AMD EPYC)."]}}